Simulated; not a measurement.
{"formula": "GeSe2", "space_group": "Fdd2", "property": "surface energy and band edges", "of": {"face": "(1 0 0)", "termination": "half a plane of Ge, with Se at 0.50 Å beneath it as cut"}, "method": {"name": "r²SCAN+rVV10 on a slab, with HSE06 for the band edges that are marked so", "program": "dft", "known_error": "In our tests on ten faces, ionisation energies were on average 0.4 eV off in HSE06 and 0.8 in r²SCAN, and up to 1.1 and 1.7 too low (MgO), and seven faces' affinities 0.3 and 0.4 eV off on average, and up to 0.9 and 1.2; the surface energy is untested."}, "notes": ["The band edges are the crystal's own, and leave out the face's states in the gap.", "The cut leaves half of one plane on each side, and a face that ends in a whole plane can have very different values.", "The cut breaks 9.4 Ge–Se (2.36 to 2.38 Å) bonds per nm², for the two new faces together.", "The slab is bare and stoichiometric. A learned potential (PET-OMat) chose its cut and starting positions, from which r²SCAN+rVV10 relaxed it, with its middle held. A reconstruction may have been missed.", "The remaining notes are on the crystal's structure and ground state.", "The gap in r²SCAN+rVV10 is typically 20 to 30% too narrow, by our tests."], "caution": "Some of these results are doubtful; see the notes after them.", "values": {"surface_energy_J_per_m2": 0.52, "ionisation_energy_eV": 6.16, "electron_affinity_eV": 4.33, "ionisation_energy_hse06_eV": 6.57, "electron_affinity_hse06_eV": 4.08, "gap_at_face_eV": 1.29, "filled_surface_states_above_valence_top_eV": 0.54, "tensile_surface_stress_averaged_over_directions_N_per_m": 0.0, "outer_atoms_move_out_from_slab_middle_A": {"Ge": -1.2}}, "structure": {"cell": {"a": 12.382, "b": 23.671, "c": 7.163}, "sites": [["Ge", "8a", 0, 0, 0], ["Ge", "16b", 0.1235, 0.1383, -0.0163], ["Se", "16b", 0.0484, 0.0746, 0.2051], ["Se", "16b", 0.0579, 0.1288, 0.6748], ["Se", "16b", 0.0866, 0.2306, 0.0891]], "relaxed_in": "r²SCAN+rVV10", "starting_structure": "a calculated one from the Materials Project", "slab": {"atoms": 72, "thickness_A": 24.8, "surface_cell": {"a": 7.16, "b": 12.37, "gamma": 106.8}}}, "ground_state": {"method": "r²SCAN+rVV10", "program": "dft", "energy_above_hull_meV_per_atom": 11, "magnetic_order": "none"}, "notes_on_the_results": {"notes": ["Relaxing forms new Se–Se bonds of 2.34 Å.", "It moves Ge atoms by up to 2.4 Å, so the values are of a face that has rearranged, and may no longer end as it was cut.", "Another cut of this face, which the learned potential puts about as low or lower, wasn't calculated to the end or failed a check.", "The remaining notes are on the crystal's structure and ground state.", "The crystal lies 11 meV per atom above another structure of this formula, one from the Materials Project in space group I-42d."]}, "run_times": {"this_property": ["The learned potential PET-OMat, first guess at the structure, which DFT may not use (18 atoms): 13 s on 4 vCPUs (AMD EPYC).", "The learned potential PET-OMat, screening and relaxations of candidate slabs, 3 runs (at most 128 atoms): from 89 s (1 face) to 5.8 min (13 faces) on 16 vCPUs, summing to 9.4 min.", "r²SCAN+rVV10 single point, 24 runs: from 14 s (36 atoms, 4 k-points, cell with vacuum) to 13 min (108 atoms, 40 k-points, cell with vacuum) on 16 vCPUs, summing to 64 min.", "r²SCAN+rVV10 single point, 7 runs: from 22 s (18 atoms, 30 k-points) to 4.6 min (18 atoms, 440 k-points) on 4 vCPUs, summing to 10 min.", "r²SCAN+rVV10 relaxation in a fixed cell (36 atoms, 6 k-points, cell with vacuum, 7 steps): 5 s on one H100 GPU.", "r²SCAN+rVV10 relaxation in a fixed cell, 8 runs (cell with vacuum): from 76 s (36 atoms, 9 k-points, 9 steps) to 8.2 min (108 atoms, 6 k-points, 8 steps) on 16 vCPUs, summing to 28 min.", "r²SCAN+rVV10 single point with band energies, 4 runs (cell with vacuum): from 97 s (54 atoms, 6 k-points, bands at 17 k-points) to 8.7 min (108 atoms, 6 k-points, bands at 17 k-points) on 16 vCPUs (AMD EPYC), summing to 17 min.", "r²SCAN+rVV10 single point with band energies, 2 runs (18 atoms, bands at 1 k-point): 17 s (15 k-points) and 28 s (21 k-points) on 4 vCPUs.", "HSE06 single point with band energies (18 atoms, 21 k-points, bands at 3 k-points): 70 s on 16 vCPUs (AMD EPYC).", "HSE06 single point, 3 runs (cell with vacuum): from 6.1 min (36 atoms, 2 k-points) to 34 min (54 atoms, 2 k-points) on 16 vCPUs (AMD EPYC), summing to 67 min.", "HSE06 single point (72 atoms, 2 k-points, cell with vacuum): 12 min on 32 vCPUs (AMD EPYC).", "Together these used 57 vCPU-hours and 5 s of an H100.", "These runs were for 6 cuts of its faces together."]}}